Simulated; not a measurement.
{"formula": "CsCeCdSe3", "space_group": "Cmcm", "property": "relaxed structure and ground state", "method": {"name": "LDA", "program": "dft", "in_general": "The crystal is relaxed with density functional theory in a plane-wave PAW code, using LDA, the local density approximation, with spin. DFT starts from a learned potential's guess (PET-MAD or PET-OMat) where that lies near the starting structure, and from the starting structure too where the guess goes far. A few collinear magnetic orders are tried wherever a moment survives, and the relaxation keeps the starting symmetry unless such an order lowers it. All this is at 0 K, for perfectly ordered crystals, without zero-point energy, spin–orbit coupling, a Hubbard U or long-range dispersion forces.", "caveats": ["The ground state's runs didn't search the filling of the open d or f shell, so a state of lower energy, perhaps with a gap, may have been missed.", "Its PAW files were made for PBE, and in tests two programs' LDA formation energies typically differed by 0.01 eV per atom, and by 0.02 in oxides."]}, "notes": ["Ce's 4f electrons are in the valence. Functionals often place such levels poorly, and we haven't tested LDA on them."], "caution": "Some of these results are doubtful; see the notes after them.", "structure": {"cell": {"a": 4.295, "b": 15.381, "c": 11.073}, "sites": [["Cs", "4c", 0, 0.2558, 0.25], ["Ce", "4a", 0, 0, 0], ["Cd", "4c", 0, 0.5371, 0.25], ["Se", "4c", 0, 0.9354, 0.25], ["Se", "8f", 0, 0.3755, 0.5517]], "relaxed_in": "LDA", "starting_structure": "a measured one from the Crystallography Open Database", "before_relaxation": {"space_group": "Cmcm", "cell": {"a": 4.388, "b": 15.758, "c": 11.424}, "sites": [["Cs", "4c", 0, 0.2578, 0.25], ["Ce", "4a", 0, 0, 0], ["Cd", "4c", 0, 0.5401, 0.25], ["Se", "4c", 0, 0.9396, 0.25], ["Se", "8f", 0, 0.3764, 0.5535]]}}, "values": {"volume_Å3_per_atom": 30.48, "density_g_per_cm3": 5.65, "formation_energy_eV_per_atom": -1.271, "band_gap_eV": 0.0, "magnetic_order": "ferromagnetic", "net_spin_moment_μB_per_formula_unit": 1.0, "largest_atomic_spin_moment_μB": 0.93}, "measured": ["Measured at 153 K: a = 4.388 Å, b = 15.758 Å and c = 11.424 Å (Mitchell et al., Inorganic Chemistry, 2003; COD 4313789). The relaxed volume is 7.4% smaller. In the measured cell, the relaxed fractional coordinates put every atom within 0.07 Å of its measured place."], "notes_on_the_results": {"notes": ["Relaxed CsCeCdSe₃: space group Cmcm, 12 atoms in the primitive cell, 30.48 Å³ per atom, 5.65 g/cm³", "Neighbours: Cs has 8 Se (2 at 3.50, 4 at 3.68 and 2 at 3.81 Å). Ce has 6 Se (4 at 2.93 and 2 at 2.94 Å) and 4 Cd at 3.55 Å [CeSe₆ octahedron, angles 86 to 94°]. Cd has 4 Se (2 at 2.57 and 2 at 2.66 Å) and 4 Ce at 3.55 Å [CdSe₄ tetrahedron, angles 108 to 117°]. Se1 has 2 Cd at 2.66 Å (108° apart), 2 Ce at 2.94 Å and 2 Cs at 3.50 Å. Se2 has 1 Cd at 2.57 Å, 2 Ce at 2.93 Å and 3 Cs (2 at 3.68 and 1 at 3.81 Å). The shortest Cs–Cd distance is 3.99 Å.", "Formation energy: −1.271 eV per atom, from bcc Cs (space group Im-3m), fcc Ce (space group Fm-3m), hcp Cd (space group P6_3/mmc) and trigonal Se (space group P3_121).", "Magnetism: undecided, since the lowest states are too close to rank with confidence. One has opposed spins and no net moment, and the results here are for another, which is ferromagnetic, with a net moment of 1.00 μB per formula unit (μ₀M = 0.064 T). The pairs that Se bridges at over 140° are Ce–Se–Ce at 5.54 Å (141°). The moments within atomic spheres, whose radii are about 0.4 of each atom's shortest bond and so grow with it, are Ce 0.93 μB.", "This is the lowest state found from 11 collinear starts. On the structure relaxed from parallel spins, rougher runs with fewer k-points give the states these energies in meV per Ce, by the share of Ce–Ce pairs that are opposed: parallel, 0; none at 4.29 Å, none at 5.54 Å and all at 7.98 Å, +0.8; none at 4.29 Å, half at 5.54 Å and none at 7.98 Å, +5.9; none at 4.29 Å, half at 5.54 Å and all at 7.98 Å, +6.4; none at 4.29 Å, all at 5.54 Å and none at 7.98 Å, +12.4. With the full k-points, and relaxed only where that promised a gain, the best other state lies 0.8 meV per Ce higher. The list leaves out further states, from +11.5 up.", "Band gap (LDA): none, or under 0.05 eV, as the valence and conduction bands touch or nearly do. The density of states at the Fermi level, averaged over about 0.1 eV, is 1.84 per eV per atom. Its spin polarisation is 100%, in favour of the majority spin. It is a half-metal: the minority spin has a gap of 2.11 eV, with the Fermi level 2.01 eV above the gap's lower edge."]}, "run_times": {"this_calculation": ["LDA single point, 6 runs (12 atoms): from 13 s (120 k-points, light settings) to 5.2 min (160 k-points, spin-polarised, light settings) on 4 vCPUs, summing to 13 min.", "LDA single point, 19 runs (spin-polarised): from 22 s (24 atoms, 60 k-points, light settings) to 4.0 min (24 atoms, 64 k-points, light settings) on 16 vCPUs (AMD EPYC), summing to 31 min.", "LDA single point (24 atoms, 160 k-points, spin-polarised): 3.9 min on 32 vCPUs (Intel Xeon).", "LDA relaxation (12 atoms, 120 k-points, spin-polarised, 7 steps): 2.5 min on 16 vCPUs (AMD EPYC).", "LDA single point with band energies, 4 runs (12 atoms, 320 k-points, spin-polarised): from 98 s (bands at 140 k-points) to 5.0 min (bands at 4 k-points) on 16 vCPUs (AMD EPYC), summing to 13 min.", "Together these used 15 vCPU-hours."]}}